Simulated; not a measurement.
{"formula": "LaPd6Si6", "space_group": "Ibam", "property": "relaxed structure and formation energy", "method": {"name": "r²SCAN", "program": "dft", "known_error": "On alloys and other crystals with few anions or none in our tests, it missed measured formation enthalpies by 0.05 eV per atom and volumes by 1.5% on average. Its competing phases and elements may have used any of our builds. Put on one zero, their energies agreed within 0.13 meV per atom in nine of ten, but about one magnetic run in fifty ended in another state."}, "notes": ["A learned potential took the relaxation's first steps, and DFT finished it. No distortion of lower symmetry was looked for, except any that an order of spins or orbitals brings, so the crystal may be unstable against one.", "The hull is built from a list of measured and predicted phases of these elements, in the same method. Most of those were relaxed by a learned potential and then loosely by DFT, which in a few left the potential's cell as it was.", "In our tests the cohesive energies of 22 transition metals missed by 0.4 eV per atom on average, and a compound carries its elements' errors in proportion.", "The states at the Fermi level are averaged over about 0.1 eV.", "A label such as Pd1 counts that element's sites, in the structure's order.", "The formation energy is relative to double hcp La, fcc Pd (ferromagnetic in r²SCAN, unlike the real metal; the moments lower that metal by about 10 meV per Pd atom) and diamond Si.", "Our list of phases has no other structure of this formula, so none was compared."], "values": {"formation_energy_eV_per_atom": -0.693, "energy_above_hull_meV_per_atom": 0, "cohesive_energy_eV_per_atom": 5.04, "band_gap_eV": 0.0, "states_at_fermi_level_per_eV_per_atom": 0.25, "unenhanced_sommerfeld_coefficient_mJ_per_K2_per_mol_of_atoms": 0.58, "density_g_per_cm3": 7.72, "volume_Å3_per_atom": 15.65, "magnetic_order": "none", "dimensions_of_bonding": 3, "is_polar": false, "nearest_neighbours_Å": {"Pd–Si": 2.4, "La–Pd": 3.29}, "neighbours": {"La": "12 Pd (4 at 3.29, 4 at 3.30 and 4 at 3.36 Å) and 12 Si (4 at 3.43, 4 at 3.51 and 4 at 3.61 Å)", "Pd1": "7 Si (4 at 2.40 to 2.56 and 3 at 2.88 to 2.93 Å), 3 Pd (2 at 2.77 and 1 at 2.96 Å) and 2 La at 3.36 Å", "Pd2": "5 Si at 2.43 to 2.60 Å, 5 Pd at 2.77 to 3.22 Å and 2 La at 3.29 and 3.30 Å", "Si1": "5 Pd (4 at 2.40 to 2.56 and 1 at 2.88 Å), 4 Si (2 at 2.48 and 2 at 2.72 Å) and 2 La at 3.61 Å", "Si2": "6 Pd (5 at 2.43 to 2.60 and 1 at 2.93 Å), 3 Si (1 at 2.48, 1 at 2.72 and 1 at 2.83 Å) and 2 La at 3.43 and 3.51 Å"}, "lowest_mixture_of_other_formulas": [{"formula": "Pd2Si", "space_group": "P-62m", "share_of_atoms": 0.519, "formation_energy_eV_per_atom": -0.683, "structure_is_from": "the Materials Project"}, {"formula": "La2Pd3Si5", "space_group": "Ibam", "share_of_atoms": 0.385, "formation_energy_eV_per_atom": -0.872, "structure_is_by_analogy": true}, {"formula": "Si", "share_of_atoms": 0.096}], "energy_above_that_mixture_meV_per_atom": -3}, "structure": {"cell": {"a": 8.144, "b": 8.293, "c": 12.053}, "sites": [["La", "4a", 0, 0, 0.25], ["Pd", "8j", 0.1785, 0.032, 0], ["Pd", "16k", 0.1367, 0.3598, 0.3214], ["Si", "8j", 0.0599, 0.7666, 0], ["Si", "16k", 0.165, 0.3408, 0.1174]], "relaxed_in": "r²SCAN", "before_relaxation": {"source": "a guess, made by putting other elements into another crystal's structure, and relaxing or resizing it with learned potentials", "space_group": "Ibam", "cell": {"a": 8.201, "b": 8.279, "c": 11.984}, "sites": [["La", "4a", 0, 0, 0.25], ["Pd", "8j", 0.1744, 0.0316, 0], ["Pd", "16k", 0.1377, 0.358, 0.3217], ["Si", "8j", 0.0598, 0.7648, 0], ["Si", "16k", 0.1628, 0.3426, 0.1158]]}}, "notes_on_the_results": {"notes": ["The relaxed crystal is itself among the listed phases, one built by analogy with a form of SrPd₆Si₆.", "No lower state came from starting with parallel spins."]}, "run_times": {"relaxation_and_ground_state": ["The learned potential PET-MAD, first guess at the structure, which DFT may not use (26 atoms): 9 s on 4 vCPUs (Intel Xeon).", "r²SCAN single point, 2 runs (26 atoms): 22 s (72 k-points, light settings) and 35 s (3×3×3 k-mesh, spin-polarised) on 4 vCPUs (Intel Xeon).", "r²SCAN single point, 3 runs (26 atoms): from 8 s (72 k-points, spin-polarised, light settings) to 26 s (6×6×6 k-mesh) on 16 vCPUs, summing to 44 s.", "r²SCAN relaxation (26 atoms, 5×5×5 k-mesh, 6 steps): 15 s on 16 vCPUs (AMD EPYC).", "r²SCAN single point with band energies (26 atoms, 5×5×5 k-mesh, bands at 95 k-points): 22 s on 16 vCPUs (AMD EPYC).", "Together these used 26 vCPU-minutes."]}}